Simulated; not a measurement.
{"formula": "Ga3AlN4", "space_group": "Cm", "property": "electric field gradients and quadrupole couplings", "method": {"name": "r²SCAN", "program": "dft", "known_error": "In our tests on 74 crystals, 83 quadrupole couplings of various elements lay typically 10% from the measured ones, and within 25% four times in five, though small ones can be far off."}, "notes": ["The gradients are for atoms at rest. Vzz is the tensor's principal value of largest size. A coupling is the size of eQVzz/h, for the isotope's tabulated quadrupole moment Q (Stone, IAEA, INDC(NDS)-0833, 2021). A site's number counts its element's sites in the structure's order.", "The remaining notes are on the crystal's structure and ground state.", "The gap in r²SCAN is typically 20 to 30% too narrow, by our tests."], "caution": "Some of these results are doubtful; see the notes after them.", "structure": {"cell": {"a": 11.647, "b": 3.164, "c": 5.477, "beta": 118.05}, "sites": [["Ga", "2a", 0, 0, 0], ["Ga", "2a", 0.2487, 0, 0.5817], ["Ga", "2a", 0.498, 0, 0.4964], ["Al", "2a", 0.7482, 0, 0.0808], ["N", "2a", 0.1908, 0, 0.1837], ["N", "2a", 0.4379, 0, 0.7712], ["N", "2a", 0.6879, 0, 0.6937], ["N", "2a", 0.9332, 0, 0.2651]], "relaxed_in": "r²SCAN", "starting_structure": "an ordered model of a disordered alloy, made by putting other elements into a structure from the Materials Project or the Crystallography Open Database and relaxing it with the learned potential PET-OMat"}, "values": {"sites": {"Ga1": {"Vzz_1e21_V_per_m2": 1.0, "asymmetry": 0.69, "isotope": "69Ga", "quadrupole_coupling_size_MHz": 4.13, "highest_NQR_line_MHz": 2.22}, "Ga2": {"Vzz_1e21_V_per_m2": 0.62, "asymmetry": 0.74, "isotope": "69Ga", "quadrupole_coupling_size_MHz": 2.58, "highest_NQR_line_MHz": 1.4}, "Ga3": {"Vzz_1e21_V_per_m2": -0.72, "asymmetry": 0.86, "isotope": "69Ga", "quadrupole_coupling_size_MHz": 2.99, "highest_NQR_line_MHz": 1.67}, "Al": {"Vzz_1e21_V_per_m2": 0.33, "asymmetry": 0.35, "Vzz_axis": "at 87° to its shortest bond (to N)", "isotope": "27Al", "quadrupole_coupling_size_MHz": 1.16, "highest_NQR_line_MHz": 0.339}, "N1": {"Vzz_1e21_V_per_m2": -1.81, "asymmetry": 0.75, "isotope": "14N", "quadrupole_coupling_size_MHz": 0.893, "highest_NQR_line_MHz": 0.838}, "N2": {"Vzz_1e21_V_per_m2": 0.182, "asymmetry": 0.52, "isotope": "14N", "quadrupole_coupling_size_MHz": 0.09, "highest_NQR_line_MHz": 0.079}, "N3": {"Vzz_1e21_V_per_m2": -1.67, "asymmetry": 0.01, "isotope": "14N", "quadrupole_coupling_size_MHz": 0.823, "highest_NQR_line_MHz": 0.621}, "N4": {"Vzz_1e21_V_per_m2": -1.47, "asymmetry": 0.02, "isotope": "14N", "quadrupole_coupling_size_MHz": 0.725, "highest_NQR_line_MHz": 0.547}}}, "ground_state": {"method": "r²SCAN", "program": "dft", "energy_above_hull_meV_per_atom": 4, "magnetic_order": "none"}, "notes_on_the_results": {"notes": ["By Löwdin's projections, Al's p orbital along the axis of Vzz holds 0.43 electrons, and the two across it 0.44 each on average. These counts move charge from anions to cations, so they compare only between sites with like neighbours, and to about 0.03 electron. In our tests an imbalance of under 0.2 electron followed the gradient poorly.", "Where the asymmetry is near 1, Vzz's sign and axis say little."]}, "run_times": {"this_property": ["r²SCAN single point with electric field gradients (8 atoms, 432 k-points): 13 s on 4 vCPUs (AMD EPYC).", "r²SCAN single point (8 atoms, 432 k-points): 19 s on 4 vCPUs (AMD EPYC).", "Together these used 2.1 vCPU-minutes."]}}